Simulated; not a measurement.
{"formula": "Zn3O(SO4)2", "space_group": "P2_1/m", "property": "point defect", "of": {"defect": "interstitial Li"}, "method": {"name": "HSE06 supercell at one k-point, with the atoms held where r²SCAN left them after a search in PBEsol, and corrected for its size", "program": "VASP 6.6.1, with our DFT code for the band gap and the permittivities, and pydefect 0.10.1 for the correction"}, "notes": ["Charges from +1 to −1 were calculated, in a supercell of 84 atoms whose images lie 9.9 Å apart. There, at one mean-value k-point, away from Γ, VASP relaxed six defect structures with PBEsol, and then, with r²SCAN, the best at each charge that the defect held. A relaxation stops, often at its first step in the second functional, once it is predicted to gain under 4 meV more in the first or 8 meV in the second, and that gain is counted. One that runs out of steps may have up to 50 meV left. The size correction (after Kumagai and Oba) uses a static permittivity of 7.2 to 14.0 by axis.", "Only its likeliest places were calculated, so a lower one may have been missed. Only the nearest neighbours are listed, so longer bonds may be left out.", "The remaining notes are on the crystal's structure and ground state.", "The gap in r²SCAN is typically 20 to 30% too narrow, by our tests."], "caution": "Some of these results are doubtful; see the notes after them.", "structure": {"cell": {"a": 7.397, "b": 6.651, "c": 7.934, "beta": 117.83}, "sites": [["Zn", "2a", 0, 0, 0], ["Zn", "2e", 0.1662, 0.25, 0.7778], ["Zn", "2e", 0.3743, 0.25, 0.2572], ["S", "2e", 0.5556, 0.25, 0.7143], ["S", "2e", 0.8489, 0.25, 0.3], ["O", "2e", 0.1301, 0.25, 0.008], ["O", "2e", 0.3983, 0.25, 0.5135], ["O", "2e", 0.4529, 0.25, 0.8351], ["O", "2e", 0.6333, 0.25, 0.2556], ["O", "2e", 0.9775, 0.25, 0.506], ["O", "4f", 0.1085, 0.5698, 0.7869], ["O", "4f", 0.3108, 0.5703, 0.2422]], "relaxed_in": "r²SCAN", "starting_structure": "a measured one from the Crystallography Open Database"}, "values": {"host_band_gap_eV": 5.62, "stable_charges": [1, 0], "further_charges_may_be_stable": true, "transition_levels": [{"charges": "+1/0", "above_valence_band_eV": null, "below_conduction_band_eV": null}]}, "ground_state": {"method": "r²SCAN", "program": "our DFT code", "energy_above_hull_meV_per_atom": 6, "magnetic_order": "none"}, "notes_on_the_results": {"notes": ["VASP then ran HSE06 on two of the defect's structures and on the perfect cell, with the atoms held. Those are the states that were stable in r²SCAN or might become so, and the hybrid hasn't tested any other charge. The valence-band top is the perfect cell's highest level, moved by r²SCAN's step from its k-point to the true top, and the gap of 5.6 eV is HSE06's by our DFT code.", "As the Fermi level rises through the gap, the defect's charge goes from +1 to 0. (+1/0) isn't settled: at a charge of 0, the study in r²SCAN, with self-interaction taken out, traps its electron, and the hybrid binds it less than that study does, and by under 0.6 eV if at all, on a structure from that study. It isn't known whether the defect can turn negative.", "Counting from the valence-band top, the study from r²SCAN's energies, in the same gap, has (+1/0) at 5.08 eV. That study's energy at a charge of 0 isn't plain r²SCAN's, whose self-interaction tends to spread a carrier. The trapped electron's energy is taken from its orbital, as calculated in the same structure without that carrier.", "At a charge of +1, it has 5 O at 1.98 to 2.23 Å.", "With self-interaction taken out, the study in r²SCAN traps an electron 0.54 eV from the conduction-band bottom, at a charge of 0. Methods can differ by half an eV or more on such a carrier, even on one structure.", "These further numbers aren't settled. A state at a charge of 0 isn't counted, since a carrier is bound less than in r²SCAN with its self-interaction taken out. If it is counted, then by HSE06's own states, at +1 and 0, (+1/0) lies 0.19 eV inside the conduction band.", "No starting structure put a second electron into the first one's distortion, so a state with two may lie lower than any here, which would deepen its level or add one.", "HSE06 often makes so wide a gap too narrow, by a few tenths of an eV or, in the widest, by over 2 eV, so levels may lie further from one edge or both than is given, and one just inside the true gap may be missed."], "on_the_method": {"known_error": "This sort of defect wasn't checked systematically, but donors' levels deeper than 0.1 eV were 0.3 eV from measured ones on average, and anion vacancies' 0.5 eV."}}, "run_times": {"this_property": ["Our DFT code, r²SCAN single point (28 atoms, 36 k-points): 11 s on 4 vCPUs (AMD EPYC).", "Our DFT code, HSE06 single point (28 atoms, 20 k-points): 59 s on 16 vCPUs (AMD EPYC).", "Our DFT code, r²SCAN single point with band energies (28 atoms, 64 k-points, bands at 4 k-points): 9 s on 16 vCPUs (AMD EPYC).", "Our DFT code, r²SCAN DFPT Γ-point phonons, permittivity and Born charges with their ground state (28 atoms, 36 k-points, further k-points of its own for the field's response): 91 s on 16 vCPUs (AMD EPYC).", "pydefect, finite-size charge corrections, 14 runs: 2 to 3 s each on 4 vCPUs (AMD EPYC), summing to 33 s.", "Its runs, timed or not, include those on the perfect crystal, and the semilocal search for the defect's structures."]}}